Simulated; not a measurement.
{"title": "InCl₃ leaving (*AsH)(*Cl)InCl₂, on bare InAs(110) (after 3 HCl)", "sort": "desorption of a product", "process": "chemical etching, by neutral molecules or atoms in a vacuum, with no ions, light or solvent", "equation": "(*AsH)(*Cl)InCl₂ → the surface without it + InCl₃(g)", "notation": "A star marks an atom that is bound to the rest of the solid, a dot a dangling bond, and (g) one molecule or atom in the gas.", "surface": "bare InAs(110). The surface had already been through *In + *As + HCl(g) → *In–Cl + *As–H. Then came *InCl + *As + HCl(g) → *InCl–Cl + *As–H. Then came *InCl₂ + *As + HCl(g) → *InCl₂–Cl + *As–H. Each earlier step gave the lowest such product that a search found, whatever its barrier. A freer search of one of those steps ended with another bond broken, and the search for this step didn't start from that form, whatever its energy.", "series": [{"series": "A surface atom desorbs with its end groups (the earlier steps: 3 × HCl on one cation; what leaves with it: Cl₃)", "what_changes": "the surface and its site", "here": "bare InAs(110); In"}, {"series": "A surface atom desorbs with its end groups (the surface: bare InAs(110); the earlier steps: 3 × HX on one In; what leaves with it: X₃; the atom: In)", "what_changes": "the halogen X", "here": "Cl"}], "method": {"slab": "The slab was cut from the bulk crystal, with 5 atomic layers and a bare, relaxed back. The lowest 2 are held. For this record DFT relaxed all but the 24 held atoms of the slab's 66 (In₃₀As₃₀H₃Cl₃), in a periodic cell of 12.90 by 12.16 Å at 90° (1.57 nm²) that is 25 Å high.", "dft": "Plane-wave PAW DFT, with a cutoff of 510 eV (around which the plane waves fade out), a 2×2 mesh of k-points shifted from Γ by 0.5 and 0.5 of a step, Gaussian smearing of 0.01 eV and a dipole correction. Each gas is one molecule in a box, at the same cutoff. Structures were converged on r²SCAN+rVV10's own forces, to 0.03 eV/Å unless a doubt says otherwise, by our optimiser, in which a learned potential only chooses the next point. Each energy is then a single point with a search for lower electronic states, magnetic ones included. The values in HSE06-D3(BJ), rev-vdW-DF2, RPBE and ωB97M-V are such single points on r²SCAN+rVV10's structures, and not those methods' own minima or saddles. RPBE has no dispersion term, so can put a state that dispersion binds, as it does a large adsorbed molecule, far too high.", "search": "Paths were searched with the potential PET-MAD (PET-MAD-S 1.6, learned from r²SCAN without spin), with D3(BJ) added. From 1 choice of reacting atoms it relaxed 289 poses with the bonds half made, tried to climb from 8 of them to saddles, and drove the bonds from 30 other starts, and found 6 paths, repeats included. 2 of the lowest paths were then tried in DFT. The record gives the lowest, preferring those without side reactions. Each saddle has a negative curvature in DFT, and was followed down on both sides. A lower path, or another reaction altogether, may exist. Beside those counts, a second search from 22 new starts, with another learned potential, offered DFT no further path. The lowest product was also sought by a second search, from new starts.", "zero_point_terms": "They are harmonic, from the vibrations of 10 atoms at and around the reacting bonds, with all the others held.", "warnings": "The optimiser's points go through the program's interface for dynamics, which can warn of a trajectory's energy whenever the search jumps to an unrelated structure. A real change of electronic state at a given structure shows against its single point, and is then listed as a doubt."}, "known_errors": ["This sort of step hasn't been checked against measurements. Where 17 saddles from the same search were set against experiments, mostly for small molecules on silicon and metals, r²SCAN+rVV10's energy from the gas was off by 0.38 eV on average (70% of their mean size), and too low in 16.", "In a random 44 steps with a whole barrier, a harder search from another seed moved that by a mean 0.04 eV (3%), and lowered no highest saddle by over 0.05 eV, but in two it found only a barrier 0.3 or 0.5 eV (5 or 48%) higher. Of eight with a partial or stray path, it lowered one by 1.05 eV (75% of those barriers' mean). Of 11 with no barrier, it gave a saddle in one. ", "Energies are electronic ones, extrapolated to no smearing, with no zero-point, thermal or entropy terms and no spin–orbit coupling. They hold for this slab and coverage, and the slab's size wasn't varied for this case.", "A surface that earlier steps prepared may not be in its lowest form. "], "reacting_bonds": {"mechanism_searched": "The reacting In atom and its Cl₃ are drawn away from every atom that holds them. They may rest on others before they desorb.", "site_and_mechanism": "directly", "bonds_to_break": ["In49–As59", "Cl61–In53"]}, "outcome": "One saddle was found on the path. The step's largest rise is from the surface before the step to the products apart. The group first moves to another site (In49–As55 and In51–Cl65 formed), so the saddles are those of that move, and not of its leaving.", "values": [{"quantity": "barrier, for a move to another site", "definition": "The energy of the saddle less that of the surface before the step.", "eV": {"r²SCAN+rVV10": 0.66, "HSE06-D3(BJ)": 0.64, "rev-vdW-DF2": 0.58, "RPBE": 0.61, "ωB97M-V": 0.77}, "agreement": "The slab's 4 methods with dispersion span 0.19 eV, or 29% of r²SCAN+rVV10's value.", "zero_point_term_to_add_eV": {"r²SCAN+rVV10": -0.02}}, {"quantity": "reverse barrier, for a move to another site", "definition": "The energy of the saddle less that of the path's end.", "eV": {"r²SCAN+rVV10": 0.66, "HSE06-D3(BJ)": 0.64, "rev-vdW-DF2": 0.58, "RPBE": 0.61, "ωB97M-V": 0.77}, "agreement": "The slab's 4 methods with dispersion span 0.19 eV, or 29% of r²SCAN+rVV10's value.", "zero_point_term_to_add_eV": {"r²SCAN+rVV10": 0.0}}, {"quantity": "largest rise", "definition": "Each method's own largest rise from one state to a later one, between the reactants and the products, among the states that it calculated. In r²SCAN+rVV10 it's from the surface before the step to the products apart.", "eV": {"r²SCAN+rVV10": 1.86, "HSE06-D3(BJ)": 2.05, "rev-vdW-DF2": 1.59, "RPBE": 0.65, "ωB97M-V": 1.88}, "agreement": "The slab's 4 methods with dispersion span 0.46 eV, or 25% of r²SCAN+rVV10's value.", "zero_point_term_to_add_eV": {"r²SCAN+rVV10": -0.03}}, {"quantity": "reaction energy", "definition": "The energy of the products apart less that of the surface before the step. It's negative where the step releases energy. The surface after is the lowest of 2 relaxed forms.", "eV": {"r²SCAN+rVV10": 1.86, "HSE06-D3(BJ)": 2.05, "rev-vdW-DF2": 1.59, "RPBE": 0.65, "ωB97M-V": 1.88}, "agreement": "The slab's 4 methods with dispersion agree on the sign, and span 0.46 eV, or 25% of r²SCAN+rVV10's value. RPBE, without dispersion, has the same sign as r²SCAN+rVV10.", "zero_point_term_to_add_eV": {"r²SCAN+rVV10": -0.03}}, {"quantity": "reaction energy before anything leaves, for a move to another site", "definition": "The energy of the path's end less that of the surface before the step.", "eV": {"r²SCAN+rVV10": 0.0, "HSE06-D3(BJ)": 0.0, "rev-vdW-DF2": 0.0, "RPBE": 0.0, "ωB97M-V": 0.0}, "agreement": "The slab's 4 methods with dispersion span 0.00 eV.", "zero_point_term_to_add_eV": {"r²SCAN+rVV10": -0.01}}, {"quantity": "desorption energy of what leaves", "definition": "The energy of the products apart less that of the path's end. It includes the surface's relaxation afterwards, and no barrier to it was searched for.", "eV": {"r²SCAN+rVV10": 1.86, "HSE06-D3(BJ)": 2.05, "rev-vdW-DF2": 1.59, "RPBE": 0.65, "ωB97M-V": 1.88}, "agreement": "The slab's 4 methods with dispersion agree on the sign, and span 0.46 eV, or 25% of r²SCAN+rVV10's value. RPBE, without dispersion, has the same sign as r²SCAN+rVV10.", "zero_point_term_to_add_eV": {"r²SCAN+rVV10": -0.02}}], "notes": ["A separate search over sites and conformers found no product of this equation alone that lies more than 0.05 eV below this path's."], "states": {"about": "All of these are r²SCAN+rVV10's, unless a key names another method. An atom's number is its place in the cell, and a bonded neighbour is any atom within about 1.3 times the sum of the covalent radii, which at a saddle can be a mere contact. Energies count from the surface before the step, with any arriving gas far away. An imaginary wavenumber is from DFT's curvature along a direction that the optimiser's model gave, so its size is a lower limit. Stiff vibrations are the harmonic ones above 1300 cm⁻¹, of the atoms around the reacting bonds alone. A slab's gap and edges are those of the whole thin slab at its k-points, surface states and underside included, so they aren't the material's own. Those points omit Γ, so they can overstate even the slab's gap, and serve only to compare states. Where a molecule has no bound empty level, its LUMO is a state of its box. The dipole is the whole cell's, and is positive where its positive end is on top.", "in_order": [{"state": "the surface before the step", "is": "a minimum", "energy_eV": 0.0, "lengths_Å": {"In49–As59": 2.62, "Cl61–In53": 2.59}, "stiff_vibrations_per_cm": [2184], "bonded_neighbours_Å": {"In49": "Cl63 2.34, Cl65 2.35, Cl61 2.58, As59 2.62", "In53": "Cl61 2.59, As57 2.59, As47 2.62, As59 2.65", "As59": "H64 1.51, In49 2.62, In53 2.65, In38 2.67", "Cl61": "In49 2.58, In53 2.59"}, "bader_charges_e": {"In49": 1.45, "In53": 0.93, "As59": -0.35, "Cl61": -0.63}, "gap_eV": {"r²SCAN+rVV10": 1.74, "HSE06-D3(BJ)": 2.06}, "band_edges_from_the_vacuum_eV": {"r²SCAN+rVV10": {"highest_filled": -6.1, "lowest_empty": -4.37}, "HSE06-D3(BJ)": {"highest_filled": -6.28, "lowest_empty": -4.22}}, "dipole_e_Å": -0.62}, {"state": "the path's start", "is": "a minimum", "energy_eV": 0.0, "lengths_Å": {"In49–As59": 2.62, "Cl61–In53": 2.59}}, {"state": "the saddle", "is": "a saddle", "energy_eV": 0.66, "lengths_Å": {"In49–As59": 2.86, "Cl61–In53": 3.58}, "imaginary_wavenumber_per_cm": 49, "stiff_vibrations_per_cm": [2179], "bonded_neighbours_Å": {"In49": "Cl63 2.36, Cl65 2.44, Cl61 2.44, As55 2.86, As59 2.86", "In53": "As47 2.61, As57 2.62, As59 2.62", "As59": "H64 1.52, In53 2.62, In38 2.62, In49 2.86", "Cl61": "In49 2.44"}, "bader_charges_e": {"In49": 1.5, "In53": 0.81, "As59": -0.27, "Cl61": -0.65}, "gap_eV": {"r²SCAN+rVV10": 1.69, "HSE06-D3(BJ)": 2.03}, "dipole_e_Å": -0.79, "other_bonds_since_the_reactants": "In49–As55 formed"}, {"state": "the path's end", "is": "a minimum", "energy_eV": 0.0, "lengths_Å": {"In49–As59": 3.87, "Cl61–In53": 5.08}, "stiff_vibrations_per_cm": [2136], "bonded_neighbours_Å": {"In49": "Cl63 2.34, Cl61 2.35, Cl65 2.58, As55 2.62", "In53": "As57 2.58, As59 2.60, As47 2.62", "As59": "H64 1.53, In53 2.60, In38 2.64", "Cl61": "In49 2.35"}, "bader_charges_e": {"In49": 1.45, "In53": 0.75, "As59": -0.2, "Cl61": -0.61}, "gap_eV": {"r²SCAN+rVV10": 1.74, "HSE06-D3(BJ)": 2.06}, "dipole_e_Å": -0.62, "other_bonds_since_the_reactants": "In49–As55 and In51–Cl65 formed"}, {"state": "the surface after the step", "is": "a minimum", "stiff_vibrations_per_cm": [2126], "bonded_neighbours_Å": {"In53": "As57 2.58, As59 2.59, As47 2.61", "As59": "H64 1.53, In53 2.59, In38 2.65"}, "bader_charges_e": {"In53": 0.73, "As59": -0.19}, "gap_eV": {"r²SCAN+rVV10": 1.73, "HSE06-D3(BJ)": 2.04}, "band_edges_from_the_vacuum_eV": {"r²SCAN+rVV10": {"highest_filled": -5.36, "lowest_empty": -3.63}, "HSE06-D3(BJ)": {"highest_filled": -5.5, "lowest_empty": -3.46}}, "dipole_e_Å": 0.03}, {"state": "the leaving gas", "is": "a molecule of InCl₃", "bonded_neighbours_Å": {"In49": "Cl61 2.30, Cl63 2.30, Cl65 2.30", "Cl61": "In49 2.30"}, "bader_charges_e": {"In49": 1.62, "Cl61": -0.54}, "homo_lumo_gap_eV": {"r²SCAN+rVV10": 4.79, "HSE06-D3(BJ)": 5.73}}]}, "structures": {"about": "Positions in Å of the reacting groups and the atoms that hold them, with the vacuum along +z. The minima and saddles are r²SCAN+rVV10's. The slab is periodic in its plane, so two bonded atoms may be printed a cell apart.", "the path's start": "In38 2.23 3.15 12.56; As47 -0.04 -1.55 12.73; In49 2.93 0.09 16.63; In51 8.55 0.43 14.46; In53 -0.26 0.20 14.66; As55 6.18 1.39 14.90; As57 -2.26 1.75 15.20; As59 1.98 1.61 14.73; Cl61 0.62 -1.03 16.76; Cl63 3.25 1.34 18.58; H64 1.47 2.66 15.70; Cl65 4.39 -1.74 16.42", "the saddle": "In38 2.17 3.09 12.62; As47 0.00 -1.55 12.78; In49 4.30 0.33 16.36; In51 8.61 0.35 14.57; In53 -0.01 0.35 14.57; As55 6.31 1.60 14.77; As57 -2.15 1.69 15.23; As59 2.29 1.60 14.77; Cl61 2.46 -1.26 16.59; Cl63 4.30 1.99 18.04; H64 1.83 2.67 15.74; Cl65 6.14 -1.26 16.60", "the path's end": "In38 2.15 2.95 12.79; As47 0.00 -1.54 12.74; In49 5.65 0.11 16.62; In51 8.86 0.20 14.67; In53 0.05 0.43 14.46; As55 6.62 1.62 14.72; As57 -2.04 1.75 15.21; As59 2.43 1.39 14.90; Cl61 4.21 -1.74 16.42; Cl63 5.32 1.36 18.57; H64 1.85 2.49 15.79; Cl65 7.97 -1.02 16.77"}, "run_times": ["search for the lowest product with the learned potential PET-MAD and D3(BJ), 6 runs (62 to 66 atoms): 94 to 310 s each on 16 vCPUs (AMD EPYC, Intel Xeon).", "r²SCAN+rVV10 relaxation, with the learned potential PET-MAD choosing the steps, 15 runs (60 to 66 atoms): 48 to 190 s each on 16 vCPUs (AMD EPYC, AMD EPYC 9755, Intel Xeon, Intel Xeon 6975P-C, Intel Xeon Platinum 8124M).", "r²SCAN+rVV10 single point, with a search for lower electronic states, 19 runs (60 to 66 atoms): 108 to 347 s each on 16 vCPUs (AMD EPYC, AMD EPYC 9755, Intel Xeon, Intel Xeon 6975P-C, Intel Xeon Platinum 8124M).", "r²SCAN+rVV10 relaxation of a molecule in the DFT code, with the learned potential PET-MAD choosing the steps, 4 runs (2 to 4 atoms): 11 to 33 s each on 8 vCPUs (AMD EPYC, AMD EPYC 9755).", "r²SCAN+rVV10 single point of a molecule in the DFT code, with a search for lower electronic states, 4 runs (2 to 4 atoms): 14 to 42 s each on 8 vCPUs (AMD EPYC, AMD EPYC 9755, Intel Xeon).", "relaxations with the learned potential PET-MAD and D3(BJ) (66 atoms): 72 s on 8 vCPUs (Intel Xeon).", "search for the step's paths with the learned potential PET-MAD and D3(BJ), 2 runs (66 atoms): 1,918 to 3,407 s each on 16 vCPUs (AMD EPYC, Intel Xeon).", "starts for a second search with the learned potential PET-MAD and D3(BJ), 2 runs (66 atoms): 99 to 285 s each on 8 vCPUs (AMD EPYC, Intel Xeon).", "searches for saddles and their ends with a learned potential, and not DFT, 2 runs (66 atoms): 17 to 18 s each on one shared H100.", "first guesses at the step's saddles with the learned potential PET-MAD and D3(BJ) (66 atoms): 100 s on 16 vCPUs (Intel Xeon).", "relaxations with a learned potential, and not DFT (62 atoms): 2 s on one shared H100.", "checks of the proposed structures with the learned potential PET-MAD and D3(BJ) (66 atoms): 21 s on 8 vCPUs (AMD EPYC).", "rev-vdW-DF2 single point of a molecule in the DFT code, with a search for lower electronic states (4 atoms): 37 s on 8 vCPUs (Intel Xeon).", "RPBE single point of a molecule in the DFT code, with a search for lower electronic states (4 atoms): 8 s on 8 vCPUs (AMD EPYC).", "HSE06-D3(BJ) single point of a molecule in the DFT code, with a search for lower electronic states (4 atoms): 57 s on 8 vCPUs (Intel Xeon).", "ωB97M-V single point of a molecule in the DFT code, with a search for lower electronic states (4 atoms): 112 s on 8 vCPUs (Intel Xeon).", "rev-vdW-DF2 single point, with a search for lower electronic states, 2 runs (62 to 66 atoms): 95 to 102 s each on 16 vCPUs (Intel Xeon 6975P-C).", "RPBE single point, with a search for lower electronic states, 2 runs (62 to 66 atoms): 87 to 131 s each on 16 vCPUs (Intel Xeon 6975P-C).", "HSE06-D3(BJ) single point, with a search for lower electronic states, 2 runs (62 to 66 atoms): 25 to 27 s each on one H100.", "ωB97M-V single point, with a search for lower electronic states, 2 runs (62 to 66 atoms): 71 to 74 s each on one H100.", "r²SCAN+rVV10 force constants by finite differences in the DFT code, 4 runs (62 to 66 atoms): 857 to 1,662 s each on 16 vCPUs (AMD EPYC, AMD EPYC 9755, Intel Xeon 6975P-C).", "r²SCAN+rVV10 force constants by finite differences in the DFT code (4 atoms): 149 s on 8 vCPUs (Intel Xeon).", "r²SCAN+rVV10 search for saddles and their ends in the DFT code, with the learned potential PET-MAD choosing the steps (66 atoms): 1,217 s on 16 vCPUs (AMD EPYC 9755).", "rev-vdW-DF2 single points on 3 structures in the DFT code, with a search for lower electronic states (66 atoms): 226 s on 16 vCPUs (AMD EPYC).", "RPBE single points on 3 structures in the DFT code, with a search for lower electronic states (66 atoms): 357 s on 16 vCPUs (Intel Xeon 6975P-C).", "HSE06-D3(BJ) single points on 3 structures in the DFT code, with a search for lower electronic states (66 atoms): 82 s on one H100.", "ωB97M-V single points on 3 structures in the DFT code, with a search for lower electronic states (66 atoms): 204 s on one H100."]}